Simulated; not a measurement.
{"formula": "RbBBr4", "space_group": "Pmn2_1", "property": "effective masses", "method": {"name": "r²SCAN+rVV10 without spin–orbit coupling or phonons, as the bare bands' conductivity masses, averaged over each edge's carriers at 300 K", "program": "The DFT code and BoltzTraP2 26.3.1", "known_error": "We have no test on bands as narrow as its holes', whose masses depend strongly on the functional, and whose real carriers often hop as small polarons, while in our tests the electrons' masses of 12 semiconductors were 8% off HSE06's."}, "notes": ["A carrier's mass is the harmonic mean over directions.", "The distance to the next band is the least at one k-point, among the states within 0.1 eV of the edge.", "Coordinates of k are in the reciprocal axes of the conventional cell.", "The remaining notes are on the crystal's structure and ground state.", "The gap of a halide in r²SCAN+rVV10 is typically 25 to 35% too narrow, by our tests."], "caution": "Some of these results are doubtful; see the notes after them.", "structure": {"cell": {"a": 9.532, "b": 5.999, "c": 6.775}, "sites": [["Rb", "2a", 0, 0.1895, 0], ["B", "2a", 0, 0.8217, 0.4547], ["Br", "2a", 0, 0.1572, 0.4861], ["Br", "2a", 0, 0.6921, 0.7309], ["Br", "4b", 0.1705, 0.7237, 0.2978]], "relaxed_in": "r²SCAN+rVV10", "starting_structure": "a calculated one from the Open Quantum Materials Database"}, "values": {"electron_mass_mₑ": 1.3, "electron_masses_by_direction_mₑ": {"along b": 0.67, "along a": 2.0, "along c": 3.9}, "electron_density_of_states_mass_mₑ": 1.8, "effective_density_of_conduction_states_at_300_K_per_cm3": 6e+19, "conduction_bottom_at": "zone-boundary point k = (0, 0.5, 0)", "distance_to_the_next_conduction_band_eV": 0.1, "hole_mass_mₑ": 3.3, "hole_masses_by_direction_mₑ": {"along b": 1.9, "along a": 3.6, "along c": 11}, "hole_density_of_states_mass_mₑ": 6.1, "effective_density_of_valence_states_at_300_K_per_cm3": 3.8e+20, "valence_top_at": "zone-boundary point k = (0, 0.5, 0)", "distance_to_the_next_valence_band_eV": 0.0}, "ground_state": {"method": "r²SCAN+rVV10", "program": "dft", "energy_above_hull_meV_per_atom": 16, "magnetic_order": "none"}, "notes_on_the_results": {"notes": ["HSE06 puts the conduction bottom at Γ, so the electrons' masses may differ from these.", "HSE06 puts the valence top near k = (0, 0.5, 0.22), so the holes' masses may differ from these.", "The remaining notes are on the crystal's structure and ground state.", "The crystal lies 16 meV per atom above another structure of this formula, one built by analogy with a form of RbBCl₄, in space group Pnma."]}, "run_times": {"this_property": ["r²SCAN+rVV10 single point with band energies, 5 runs (12 atoms, 24 k-points): from 5 s (bands at 36 k-points) to 38 s (bands at 320 k-points) on 16 vCPUs (Intel Xeon), summing to 1.9 min.", "r²SCAN+rVV10 single point with band energies (12 atoms, 24 k-points, bands at 1 k-point): 9 s on 4 vCPUs (Intel Xeon).", "BoltzTraP2, band interpolation and Boltzmann transport (12 atoms, 8 bands, 440 irreducible k-points): 5 s on 4 vCPUs (AMD EPYC).", "Together these used 31 vCPU-minutes."]}}